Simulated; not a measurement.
{"material": "amorphous SiO₂/largely crystalline HfO₂ with an oxide layer of 50% Nb and 50% Zr, at 10.9×10¹⁴ cations/cm²", "family": "thinner and thicker dipole layers between amorphous silica and largely crystalline hafnia", "design": {"dopant": "Zr", "codopant": "Nb", "share": 50, "cations": 12}, "added_cations_1e14_per_cm2": {"Nb": 5.44, "Zr": 5.44}, "method": "Learned potentials made this structure. NEP89 quenched the two films, and PET-MAD relaxed them, and then, with every mass set to 25 u, melted the middle of the stack at 5000 K, held it at 3200 K for 4.5 ps, cooled it to 1400 K in 9 ps and then to 100 K, and relaxed it. r²SCAN at 500 eV (PAW, Γ point, dipole correction) then relaxed it for up to 12 steps, towards 0.12 eV/Å. Atoms tagged 0 stayed where the potentials put them, and those tagged 2 moved as one body. The undoped stacks' and crystalline oxides' values were calculated beforehand in the DFT code, with the same PAW files. A threshold shift is the vacuum step of a blank, which is the same stack with a layer of HfO₂, less this stack's. The blank's layer has as many cations as this one. What HSE06 adds to the blank is taken from a blank with eight. No cell was tested for whether bonds still join the silica to the hafnia.", "check_against_measurements": "At this dose the method failed its check. With La, Al and Y, mean shifts from the blank were 0.37 V off, where predicting no shift gives 0.29, though the three came out in the measured order. From the stack with no layer, which wasn't the check's zero, they were 0.20 V off. The measured values were interpolated or scaled from other doses, and the other elements and quantities are unchecked at this one. No measured shift was compared for Nb. No measured shift was compared for Zr.", "limits": "There is no silicon channel, gate metal or fixed charge, and the layer was put at the interface by hand. The potentials have no explicit long-range electrostatics. PET-MAD's energies favour large dipoles more than r²SCAN's do, so it probably exaggerates differences between layers. The slab's free faces can set its gap. The melt's height is fixed by an assumed volume for each oxide, which the added thickness mostly repeats.", "note": "This is one small glass. Its step scatters from glass to glass by 0.6 to 1.2 V, depending on the layer, so only the mean of many is a prediction. A state's shares are as the DFT code divides it among the atoms, and another division would give other shares.", "zero_of_the_shifts": "The blank only adds HfO₂ to HfO₂, which should shift nothing, yet its vacuum step lies 0.41 ± 0.05 V from that of the stack with no layer, for an unknown cause. So the zero of these shifts is unsure by about that much, and those from the blank were mostly more negative than the measured ones. This layer's mean shift is negative from the blank and positive from the stack with no layer, so the calculation doesn't show which way it moves a threshold.", "threshold_shift_of_all_cells_V": {"mean": -0.252, "standard_error": 0.07, "cells": 127, "mean_from_the_stack_with_no_layer": 0.148}, "r2SCAN": {"vacuum_step_hafnia_less_silica_eV": -0.478, "slab_gap_eV": 2.915, "highest_filled_state_shares": {"O": 0.95, "Si": 0.0, "Hf": 0.05, "Zr": 0.0, "Nb": 0.0}, "lowest_empty_state_shares": {"O": 0.34, "Si": 0.0, "Hf": 0.02, "Zr": 0.06, "Nb": 0.58}, "threshold_shift_V": -0.773, "largest_force_left_eV_per_angstrom": 0.841, "dopants": {"Nb": {"effective_coordination_number": 4.86, "oxygen_bond_angstrom": 1.925, "share_of_its_oxygens_on_Si": 0.12, "share_of_its_oxygens_on_Hf": 0.44}, "Zr": {"effective_coordination_number": 5.21, "oxygen_bond_angstrom": 2.073, "share_of_its_oxygens_on_Si": 0.04, "share_of_its_oxygens_on_Hf": 0.39}}, "Si_O_Si_bridges": 46, "oxygens_on_one_Si": 4, "O_O_bonds": 0}, "structure_from_the_learned_potentials": {"cell_angstrom": [10.5, 10.5, 31.0], "elements": "O O O O Si O O Si Si Si O O Si O O O O Si Si O O O O O Si Si O Si O O O O O Si Si Si O Si Si Si Si O O O O O O Si O O O O O O O O O O Si Si Si O O Si O O Si O O O Si O O O Hf O O Hf O O O Hf O O Hf O Hf Hf O O O O Hf Hf Hf O O O Hf Hf O O O O O O O Hf Hf Hf Hf O O Hf Hf O O O O Hf O O Hf Hf O Hf O Hf O O O Hf O O O O O O Hf O O O O O O O O Zr O O O Nb O O Zr Nb O O O O O Zr O O Zr Zr O Nb O O O O O O Zr Nb Nb Nb O O O O O", "tags": "010010111110011101101110100110101000000001110010011010100001000001101110212112121222212221121112211222222211111112221111121121121212121222221211111111111111111111111111111111111111111", "positions_angstrom": [[6.782, 2.084, 7.418], [9.03, 8.416, 10.652], [2.41, 1.189, 8.216], [6.141, 0.869, 5.179], [0.658, 6.376, 12.103], [6.708, 7.78, 6.447], [4.848, 8.996, 10.118], [10.277, 0.852, 11.435], [10.132, 5.223, 9.671], [5.191, 7.479, 10.548], [2.058, 3.354, 11.508], [4.824, 8.987, 5.299], [7.979, 6.825, 6.865], [5.14, 0.098, 17.355], [4.566, 6.269, 9.706], [0.621, 6.253, 10.476], [10.348, 5.186, 8.1], [2.346, 0.395, 9.64], [8.243, 7.308, 9.768], [9.706, 1.882, 7.821], [1.165, 0.798, 10.635], [7.574, 0.966, 17.689], [8.66, 5.77, 10.058], [5.014, 4.557, 7.615], [5.061, 0.011, 10.656], [10.426, 5.354, 6.485], [1.465, 5.712, 6.033], [0.486, 3.545, 11.778], [2.166, 9.339, 9.229], [2.702, 5.34, 8.311], [10.303, 3.759, 10.321], [10.083, 3.88, 5.928], [4.121, 8.196, 17.114], [9.359, 0.531, 8.655], [7.016, 2.098, 5.805], [4.957, 0.007, 5.907], [5.346, 5.989, 5.357], [6.513, 0.741, 8.275], [1.21, 9.049, 7.939], [5.143, 7.518, 5.967], [9.977, 2.309, 6.274], [6.758, 7.385, 10.325], [7.826, 8.724, 13.108], [10.323, 2.189, 12.371], [9.336, 6.486, 5.99], [7.905, 10.429, 8.294], [3.629, 0.703, 10.535], [2.366, 6.455, 7.184], [0.948, 1.643, 5.939], [5.647, 10.469, 12.162], [6.061, 0.938, 9.798], [7.331, 5.355, 7.054], [10.129, 7.431, 12.772], [8.602, 1.874, 5.465], [4.156, 3.734, 10.028], [1.222, 7.476, 7.729], [6.362, 3.542, 5.405], [3.753, 7.246, 6.83], [2.174, 0.802, 6.619], [3.624, 6.484, 12.917], [5.979, 4.816, 6.335], [10.334, 9.829, 8.214], [5.356, 10.391, 7.504], [4.13, 4.898, 8.932], [1.809, 9.721, 6.591], [2.157, 6.868, 12.406], [3.631, 3.586, 11.542], [3.577, 0.885, 5.799], [9.207, 0.903, 10.227], [4.764, 7.327, 12.12], [9.216, 8.665, 12.253], [8.545, 7.534, 8.185], [7.768, 5.552, 23.995], [9.482, 5.345, 18.278], [2.516, 6.671, 24.292], [2.307, 6.956, 22.001], [9.712, 9.827, 18.754], [9.518, 1.42, 24.293], [9.487, 6.854, 22.147], [7.766, 8.078, 23.803], [7.648, 3.327, 16.812], [4.266, 4.088, 25.392], [4.258, 2.831, 23.809], [6.017, 8.044, 25.754], [2.516, 1.422, 24.293], [0.576, 6.968, 20.07], [6.018, 6.67, 24.286], [4.266, 9.337, 25.39], [2.519, 5.237, 25.821], [9.659, 1.661, 22.166], [4.36, 5.29, 16.362], [0.763, 8.078, 23.805], [7.574, 8.174, 21.72], [6.171, 1.741, 16.413], [4.264, 3.12, 21.718], [6.02, 5.236, 25.815], [0.764, 2.828, 23.81], [6.264, 9.605, 22.025], [2.604, 0.603, 20.017], [6.018, 1.42, 24.291], [9.517, 2.792, 25.763], [2.514, 8.044, 25.761], [6.016, 10.484, 25.818], [2.518, 10.486, 25.819], [4.266, 0.305, 23.999], [7.766, 2.828, 23.807], [8.398, 3.764, 19.804], [9.519, 5.549, 20.424], [7.885, 2.908, 21.65], [0.85, 3.078, 21.712], [5.968, 0.404, 20.656], [3.678, 6.753, 14.492], [9.332, 9.316, 21.632], [0.766, 9.333, 25.39], [7.767, 9.332, 25.388], [9.518, 10.483, 25.82], [2.51, 3.228, 17.779], [6.935, 9.394, 19.524], [6.152, 6.76, 22.117], [9.814, 0.382, 20.548], [0.799, 4.45, 20.12], [7.767, 0.303, 24.001], [2.279, 5.774, 20.376], [6.069, 5.767, 20.318], [9.516, 8.041, 25.758], [0.633, 8.131, 21.721], [6.153, 4.096, 21.449], [7.768, 4.086, 25.388], [6.005, 1.772, 22.19], [9.516, 5.235, 25.817], [2.555, 4.276, 21.872], [0.767, 4.085, 25.394], [2.545, 1.7, 22.071], [6.016, 2.796, 25.759], [2.247, 10.445, 18.142], [0.767, 0.302, 24.0], [0.769, 5.55, 24.001], [2.516, 2.795, 25.765], [9.519, 6.669, 24.288], [4.258, 8.08, 23.805], [7.889, 1.233, 20.4], [4.266, 5.554, 24.0], [10.347, 3.964, 16.432], [0.797, 1.762, 20.086], [0.296, 4.885, 12.685], [10.395, 1.58, 17.421], [5.972, 3.588, 15.042], [6.59, 5.002, 16.405], [9.527, 4.184, 21.972], [4.316, 1.815, 20.194], [1.281, 9.839, 20.881], [2.845, 6.817, 16.265], [4.39, 2.48, 12.408], [2.34, 3.467, 14.77], [1.36, 2.602, 16.272], [5.269, 8.695, 18.559], [6.823, 8.36, 17.271], [6.974, 0.698, 14.749], [10.22, 7.787, 17.14], [4.345, 1.431, 15.31], [4.1, 4.676, 19.979], [4.186, 3.135, 14.276], [2.699, 6.022, 18.151], [5.13, 2.971, 17.592], [3.575, 10.136, 16.159], [0.57, 9.889, 16.99], [1.224, 6.095, 15.755], [9.925, 6.074, 16.618], [4.91, 9.27, 14.692], [9.174, 9.873, 16.144], [1.716, 0.634, 15.706], [4.861, 7.272, 19.641], [9.987, 10.087, 12.395], [6.086, 5.288, 18.291], [9.207, 3.123, 17.97], [6.361, 9.824, 13.754], [8.122, 9.691, 17.642], [3.991, 4.355, 18.041], [4.313, 9.838, 19.842], [7.825, 6.727, 20.137], [8.22, 6.03, 15.785], [3.92, 4.886, 12.576], [2.021, 8.607, 16.043]]}, "structure_after_r2SCAN": {"cell_angstrom": [10.5, 10.5, 31.0], "elements": "O O O O Si O O Si Si Si O O Si O O O O Si Si O O O O O Si Si O Si O O O O O Si Si Si O Si Si Si Si O O O O O O Si O O O O O O O O O O Si Si Si O O Si O O Si O O O Si O O O Hf O O Hf O O O Hf O O Hf O Hf Hf O O O O Hf Hf Hf O O O Hf Hf O O O O O O O Hf Hf Hf Hf O O Hf Hf O O O O Hf O O Hf Hf O Hf O Hf O O O Hf O O O O O O Hf O O O O O O O O Zr O O O Nb O O Zr Nb O O O O O Zr O O Zr Zr O Nb O O O O O O Zr Nb Nb Nb O O O O O", "tags": "010010111110011101101110100110101000000001110010011010100001000001101110212112121222212221121112211222222211111112221111121121121212121222221211111111111111111111111111111111111111111", "positions_angstrom": [[6.782, 2.084, 7.418], [9.212, 8.373, 10.572], [2.41, 1.189, 8.216], [6.141, 0.869, 5.179], [0.957, 6.306, 12.131], [6.708, 7.78, 6.447], [5.048, 8.938, 10.088], [10.375, 0.856, 11.403], [10.412, 5.213, 9.696], [5.352, 7.416, 10.529], [2.302, 3.167, 11.853], [4.824, 8.987, 5.299], [7.979, 6.825, 6.865], [6.25, -0.184, 17.32], [4.631, 6.259, 9.673], [0.958, 6.209, 10.496], [10.348, 5.186, 8.1], [2.425, 0.371, 9.635], [8.395, 7.228, 9.774], [9.706, 1.882, 7.821], [1.254, 0.878, 10.588], [8.766, 0.624, 17.622], [8.954, 5.754, 10.146], [5.014, 4.557, 7.615], [5.181, -0.061, 10.707], [10.426, 5.354, 6.485], [1.465, 5.712, 6.033], [0.721, 3.474, 11.821], [2.179, 9.324, 9.22], [2.702, 5.34, 8.311], [10.725, 3.743, 10.286], [10.083, 3.88, 5.928], [5.17, 7.846, 17.262], [9.359, 0.531, 8.655], [7.016, 2.098, 5.805], [4.957, 0.007, 5.907], [5.346, 5.989, 5.357], [6.513, 0.741, 8.275], [1.21, 9.049, 7.939], [5.143, 7.518, 5.967], [9.977, 2.309, 6.274], [6.909, 7.203, 10.309], [8.063, 8.575, 12.958], [10.389, 2.186, 12.34], [9.336, 6.486, 5.99], [7.905, 10.429, 8.294], [3.711, 0.568, 10.556], [2.366, 6.455, 7.184], [0.948, 1.643, 5.939], [5.852, 10.328, 12.167], [6.095, 0.915, 9.806], [7.331, 5.355, 7.054], [10.437, 7.422, 12.694], [8.602, 1.874, 5.465], [4.08, 3.7, 9.994], [1.222, 7.476, 7.729], [6.362, 3.542, 5.405], [3.753, 7.246, 6.83], [2.174, 0.802, 6.619], [3.979, 6.313, 12.957], [5.979, 4.816, 6.335], [10.334, 9.829, 8.214], [5.356, 10.391, 7.504], [4.13, 4.898, 8.932], [1.809, 9.721, 6.591], [2.436, 6.681, 12.644], [3.858, 3.477, 11.594], [3.577, 0.885, 5.799], [9.264, 0.89, 10.232], [4.952, 7.278, 12.091], [9.471, 8.601, 12.16], [8.545, 7.534, 8.185], [9.137, 4.899, 24.115], [10.675, 4.772, 18.422], [3.885, 6.018, 24.412], [3.658, 6.346, 22.117], [10.853, 9.413, 18.784], [10.887, 0.767, 24.413], [10.859, 6.222, 22.275], [9.135, 7.426, 23.923], [8.685, 2.85, 16.581], [5.635, 3.435, 25.512], [5.627, 2.178, 23.929], [7.385, 7.391, 25.875], [3.885, 0.77, 24.413], [1.918, 6.397, 20.188], [7.387, 6.017, 24.407], [5.634, 8.684, 25.51], [3.888, 4.584, 25.942], [10.982, 1.015, 22.289], [5.51, 5.155, 16.412], [2.132, 7.425, 23.926], [8.952, 7.48, 21.873], [7.316, 1.279, 16.307], [5.597, 2.512, 21.865], [7.388, 4.583, 25.936], [2.133, 2.176, 23.931], [7.69, 8.955, 21.916], [3.933, 0.05, 20.146], [7.386, 0.767, 24.412], [10.886, 2.14, 25.884], [3.883, 7.392, 25.881], [7.385, 9.831, 25.938], [3.886, 9.833, 25.94], [5.635, -0.348, 24.12], [9.135, 2.175, 23.928], [9.337, 3.463, 19.977], [10.855, 4.984, 20.557], [9.165, 2.328, 21.79], [2.178, 2.464, 21.839], [7.312, -0.144, 20.686], [4.315, 6.445, 14.526], [10.682, 8.687, 21.65], [2.135, 8.68, 25.511], [9.136, 8.68, 25.509], [10.886, 9.83, 25.94], [3.709, 2.896, 18.03], [8.182, 9.092, 19.299], [7.541, 6.064, 22.169], [11.136, -0.191, 20.637], [2.103, 3.872, 20.282], [9.136, -0.35, 24.122], [3.604, 5.165, 20.523], [7.56, 5.03, 20.324], [10.885, 7.388, 25.878], [1.985, 7.548, 21.837], [7.404, 3.497, 21.681], [9.137, 3.433, 25.508], [7.366, 1.11, 22.299], [10.885, 4.582, 25.938], [3.906, 3.645, 21.974], [2.136, 3.432, 25.515], [3.916, 1.063, 22.19], [7.384, 2.143, 25.88], [3.459, 10.014, 18.271], [2.136, -0.351, 24.12], [2.138, 4.897, 24.122], [3.884, 2.142, 25.885], [10.888, 6.016, 24.409], [5.627, 7.427, 23.926], [9.243, 0.769, 20.428], [5.635, 4.901, 24.121], [11.3, 3.476, 16.443], [2.151, 1.172, 20.255], [0.476, 4.834, 12.683], [11.552, 1.294, 17.773], [6.951, 3.329, 14.657], [7.576, 4.516, 16.2], [10.834, 3.529, 22.026], [5.667, 1.269, 20.274], [2.623, 9.235, 20.961], [3.936, 6.479, 16.409], [4.816, 2.369, 12.236], [3.532, 3.169, 15.104], [2.466, 2.325, 16.566], [6.548, 8.202, 18.551], [7.968, 8.028, 17.092], [7.94, 0.278, 14.676], [11.005, 7.418, 17.2], [5.49, 0.832, 14.988], [5.471, 4.178, 20.037], [5.147, 2.646, 14.193], [3.987, 5.594, 18.331], [6.068, 2.685, 17.029], [4.614, 9.794, 16.309], [1.708, 9.531, 17.146], [2.28, 5.663, 16.175], [10.92, 5.638, 16.793], [5.657, 8.76, 14.781], [10.449, 9.703, 16.151], [2.851, 0.374, 15.932], [6.525, 6.705, 19.534], [10.187, 10.048, 12.323], [7.29, 4.562, 18.234], [10.113, 2.638, 17.951], [6.759, 9.724, 13.75], [9.298, 9.288, 17.556], [5.237, 4.035, 18.084], [5.624, 9.27, 19.91], [9.204, 6.226, 20.211], [9.286, 5.513, 15.858], [4.286, 4.783, 12.492], [3.03, 8.239, 16.231]]}, "run_times": ["melt and quench of 2 cells with the learned potential PET-MAD, 64 runs (183 atoms): 2,606 to 5,944 s each on 4 vCPUs (AMD EPYC, Intel Xeon).", "r²SCAN relaxation, 127 runs (183 atoms): 111 to 763 s each on 16 vCPUs (AMD EPYC, Intel Xeon).", "HSE06 single point, 4 runs (183 atoms): 611 to 882 s each on 16 vCPUs (AMD EPYC, Intel Xeon)."]}